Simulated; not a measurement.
{"formula": "BaSn(PO4)2", "space_group": "P-3", "property": "relaxed structure and formation energy", "method": {"name": "r²SCAN", "program": "dft", "known_error": "On oxides and halides in our tests, it missed measured formation enthalpies by 0.07 eV per atom and volumes by 1% on average. Its competing phases and elements may have used any of our builds. Put on one zero, their energies agreed within 0.13 meV per atom in nine of ten, but about one magnetic run in fifty ended in another state."}, "notes": ["A learned potential took the relaxation's first steps, and DFT finished it. No distortion of lower symmetry was looked for, except any that an order of spins or orbitals brings, so the crystal may be unstable against one.", "The values with spin–orbit coupling rest on a further run, with no atom moved. All the others leave it out.", "The hull is built from a list of measured and predicted phases of these elements, in the same method. Most of those were relaxed by a learned potential and then loosely by DFT, which in a few left the potential's cell as it was.", "A label such as O1 counts that element's sites, in the structure's order.", "The formation energy is relative to bcc Ba, grey Sn, black P (measured enthalpies usually start from red P or else from white P, which lies higher) and O₂ molecules.", "The gap in r²SCAN is typically 20 to 30% too narrow, by our tests."], "structure": {"cell": {"a": 4.916, "c": 7.842}, "sites": [["Ba", "1a", 0, 0, 0], ["Sn", "1b", 0, 0, 0.5], ["P", "2d", "1/3", "2/3", 0.2745], ["O", "2d", "1/3", "2/3", 0.0816], ["O", "6g", 0.0606, 0.3497, 0.3386]], "relaxed_in": "r²SCAN", "before_relaxation": {"source": "a calculated one from the Alexandria database", "space_group": "P-3", "cell": {"a": 4.988, "c": 7.982}, "sites": [["Ba", "1a", 0, 0, 0], ["Sn", "1b", 0, 0, 0.5], ["P", "2d", "1/3", "2/3", 0.2756], ["O", "2d", "1/3", "2/3", 0.0843], ["O", "6g", 0.0643, 0.3495, 0.3383]]}}, "values": {"formation_energy_eV_per_atom": -2.59, "energy_above_hull_meV_per_atom": 0, "cohesive_energy_eV_per_atom": 5.49, "band_gap_eV": 4.81, "gap_is_direct": false, "least_direct_gap_eV": 5.09, "density_g_per_cm3": 4.51, "volume_Å3_per_atom": 13.68, "magnetic_order": "none", "formation_energy_with_spin_orbit_eV_per_atom": -2.588, "band_gap_with_spin_orbit_eV": 4.8, "least_direct_gap_with_spin_orbit_eV": 5.08, "dimensions_of_bonding": 3, "is_polar": false, "nearest_neighbours_Å": {"P–O": 1.51, "Sn–O": 2.03, "Ba–O": 2.91}, "neighbours": {"Ba": "12 O (6 at 2.91 and 6 at 3.10 Å)", "Sn": "6 O at 2.03 Å [SnO₆ octahedron, angles 85 to 95°]", "P": "4 O (1 at 1.51 and 3 at 1.55 Å)", "O1": "1 P at 1.51 Å and 3 Ba at 2.91 Å", "O2": "1 P at 1.55 Å, 1 Sn at 2.03 Å (P–O–Sn 138°) and 1 Ba at 3.10 Å"}, "shortest_distances_of_other_pairs_Å": {"Ba–Sn": 3.92}, "lowest_mixture_of_other_formulas": [{"formula": "BaSn4(PO4)6", "space_group": "R-3", "share_of_atoms": 0.583, "formation_energy_eV_per_atom": -2.338, "structure_is_by_analogy": true}, {"formula": "Ba2P2O7", "space_group": "Pnma", "share_of_atoms": 0.367, "formation_energy_eV_per_atom": -3.018, "structure_is_from": "the Materials Project"}, {"formula": "SnO2", "space_group": "P4_2/mnm", "share_of_atoms": 0.05, "formation_energy_eV_per_atom": -1.869, "structure_is_from": "the Materials Project"}], "energy_above_that_mixture_meV_per_atom": -26}, "measured": ["Measured on BaSn(PO4)2 (C2/m): density 4.369 g/cm³ (single crystal, 298 K, X-ray density, single-crystal X-ray diffraction).", "Measured on BaSn(PO4)2 (C2/m): optical gap 3.65 eV (UV absorption edge, UV-Vis absorption).", "Measured on BaSnP2O8 (C2/m): volume 14.13 Å³/atom (293 K, diffraction)."], "notes_on_the_results": {"notes": ["Through its 12 O, Ba shares faces with 2 Sn, and edges with 6 Ba and 6 P. Through its 6 O, Sn shares faces with 2 Ba, and corners with 6 P. Through its 4 O, P shares edges with 3 Ba, and corners with 3 Sn.", "Another structure of this formula, a measured one (COD 7001616) in space group C2/m, lies 3 meV per atom below the crystal, which counts as a tie, and its volume is about 4% larger.", "No moments survive from a start with parallel spins.", "The band gap is indirect, from A to Γ. The least direct gap lies at a point near k = (0, 0, 0.14). Here k is in the reciprocal axes of the conventional cell."]}, "run_times": {"relaxation_and_ground_state": ["The learned potential PET-MAD, first guess at the structure, which DFT may not use (12 atoms): 12 s on 4 vCPUs (Intel Xeon).", "r²SCAN single point, 3 runs (12 atoms): from 6 s (48 k-points) to 16 s (288 k-points) on 4 vCPUs (AMD EPYC), summing to 30 s.", "r²SCAN relaxation (12 atoms, 75 k-points, 6 steps): 13 s on 4 vCPUs (AMD EPYC).", "r²SCAN single point with band energies, 3 runs (12 atoms, 75 k-points): from 8 s (bands at 7 k-points) to 17 s (bands at 88 k-points) on 4 vCPUs (AMD EPYC), summing to 34 s.", "r²SCAN+SOC single point with band energies (12 atoms, 48 k-points, bands at 10 k-points): 7 s on 16 vCPUs (AMD EPYC).", "Together these used 7.8 vCPU-minutes."]}}